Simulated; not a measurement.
{"formula": "Ba(OH)2·3H2O", "space_group": "Pnma", "property": "refractive index and optical absorption", "method": {"name": "r²SCAN+rVV10 by independent particles, moved to HSE06's gap, without excitons, local fields, phonons or spin–orbit coupling", "program": "dft", "known_error": "In our tests on 54 crystals with direct gaps over 1.2 eV, it missed the refractive index measured below the gap by 3% on average, while Abbe numbers were about a quarter too high, and absorption near the edge was often only half the measured."}, "notes": ["Local fields would lower the index and the absorption most for light polarised perpendicular to its chains.", "The onsets share the error of HSE06's gap. In our tests on 19 crystals other than halides to which it gave over 6 eV, HSE06 missed the measured gap, mostly an edge of absorption, by 0.65 eV on average, and was usually too narrow.", "The remaining notes are on the crystal's structure and ground state.", "The gap in r²SCAN+rVV10 is typically 20 to 30% too narrow, by our tests."], "structure": {"cell": {"a": 7.527, "b": 11.192, "c": 5.876}, "sites": [["Ba", "4c", 0.0337, 0.25, 0.078], ["O", "4c", 0.3946, 0.25, 0.9733], ["O", "8d", 0.0586, 0.0784, 0.7561], ["O", "8d", 0.2273, 0.0971, 0.3673], ["H", "8d", 0.0391, 0.5225, 0.2592], ["H", "8d", 0.0482, 0.6801, 0.396], ["H", "8d", 0.1686, 0.0839, 0.5196], ["H", "8d", 0.1965, 0.525, 0.8348]], "relaxed_in": "r²SCAN+rVV10", "starting_structure": "a measured one from the Crystallography Open Database"}, "values": {"refractive_index_at_long_wavelengths": 1.58, "electronic_permittivity": 2.48, "refractive_index_at_589_nm": 1.59, "refractive_index_at_589_nm_by_polarisation": {"along a": 1.58, "along b": 1.6, "along c": 1.59}, "birefringence_at_long_wavelengths": 0.016, "birefringence_at_589_nm": 0.016, "abbe_number": 71, "onset_of_direct_absorption_at_1_per_μm_eV": 6.91, "onset_above_band_gap_eV": 0.17, "onset_of_direct_absorption_at_10_per_μm_eV": 7.92, "direct_absorption_at_589_nm_per_μm": 0, "efficiency_of_an_ideal_solar_cell_0.5_μm_thick_by_direct_absorption_percent": 0.0}, "ground_state": {"method": "r²SCAN+rVV10", "program": "dft", "energy_above_hull_meV_per_atom": 0, "magnetic_order": "none"}, "notes_on_the_results": {"notes": ["Every transition is moved up by 1.26 eV, which makes the least direct gap 6.74 eV, as in HSE06. That is also its band gap.", "The transition across r²SCAN+rVV10's least direct gap, at Γ, is forbidden or nearly so: its Kane energy 2|p|²/m is under 0.01 eV. The first transition at that point whose mean Kane energy is 1 eV or more lies 0.14 eV higher.", "Some polarisation reaches 1 per μm at 6.88 eV, and at 7.10 eV all of them do, a spread of 0.22 eV. By axis, it is first reached at 7.03 eV along a, 7.10 eV along b and 6.88 eV along c.", "Up to 14 eV, the mean ε₂, smoothed, has peaks of 2.4 at 9.9 eV, 2.4 at 10.8 eV and 2.4 at 13.6 eV."]}, "run_times": {"this_property": ["HSE06 single point with band energies (56 atoms, 18 k-points, bands at 6 k-points): 43 s on 16 vCPUs (AMD EPYC).", "r²SCAN+rVV10 single point with independent-particle optics, 2 runs (56 atoms, 36 k-points): 20 s (1 k-point for the optics, 108 empty bands) and 2.9 min (147 empty bands) on 16 vCPUs (AMD EPYC).", "Together these used 63 vCPU-minutes."]}}